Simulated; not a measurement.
{"formula": "BaRhO3", "space_group": "R-3m", "property": "magnetic ordering temperature, exchange couplings and magnons", "method": {"name": "r²SCAN linear response, with a classical Monte Carlo", "program": "The DFT code and UppASD 6.0.2"}, "notes": ["These values belong to the calculated collinear order, which may well not be the real one, and another order would have others.", "The spins are turned slightly, with all the electrons free to relax, and the energy is mapped on E = −Σ J e·e over pairs of unit vectors, so a positive J favours parallel spins.", "The Curie–Weiss temperature is much rougher than an ordering temperature, and can have the wrong sign where couplings compete.", "A coupling's neighbours are the number of such pairs that an atom of its first site has, on average.", "An element's sites are numbered as they come in the structure.", "The remaining notes are on the crystal's structure and ground state.", "Without a U, r²SCAN can turn an insulating oxide or halide with moments into a metal.", "r²SCAN can give a metal moments that are too large, or that the real one lacks, and can choose the wrong order."], "caution": "Some of these results are doubtful; see the notes after them.", "structure": {"cell": {"a": 5.745, "c": 22.009}, "sites": [["Ba", "3a", 0, 0, 0], ["Ba", "6c", 0, 0, 0.2217], ["Rh", "3b", 0, 0, 0.5], ["Rh", "6c", 0, 0, 0.3828], ["O", "9e", 0.5, 0, 0], ["O", "18h", 0.1537, 0.8463, 0.5593]], "relaxed_in": "r²SCAN", "starting_structure": "a calculated one from the Alexandria database"}, "values": {"curie_temperature_K": 262, "mean_field_temperature_K": 639, "curie_weiss_temperature_K": 617, "model_keeps_the_order": true, "magnon_bandwidth_meV": 790, "spin_wave_stiffness_meV_Å2": 300, "exchange_stiffness_pJ_per_m": 1.7, "mean_spins_with_what_they_induce_μB": {"Rh1": 0.68, "Rh2": 1.16}, "chief_couplings": [{"pair": "Rh1–Rh2", "distance_Å": 2.58, "neighbours": 2, "J_meV": 79.6}, {"pair": "Rh1–Rh2", "distance_Å": 5.8, "neighbours": 6, "J_meV": -3.0}, {"pair": "Rh2–Rh2", "distance_Å": 3.97, "neighbours": 3, "J_meV": 45.6}, {"pair": "Rh2–Rh2", "distance_Å": 5.16, "neighbours": 1, "J_meV": -4.5}, {"pair": "Rh2–Rh2", "distance_Å": 5.74, "neighbours": 6, "J_meV": -4.1}, {"pair": "Rh2–Rh2", "distance_Å": 8.05, "neighbours": 6, "J_meV": -1.2}]}, "ground_state": {"method": "r²SCAN", "program": "dft", "energy_above_hull_meV_per_atom": 7, "magnetic_order": "ferromagnetic"}, "notes_on_the_results": {"notes": ["An oxide or a halide without a gap is often a false metal, whose couplings can be far from the real crystal's.", "In this calculation it is a metal. The moment on O1 (0.19 μB) counts as induced, and not as a spin. Induced moments are by Hirshfeld's partitioning.", "All of one atom's couplings add up to: Rh1 +142, Rh2 +175 meV. The model fades them out between 12 and 24 Å, and each sum is of the faded ones, though the chief couplings are given whole.", "In the model this order is stable against every small turn, so no spiral, canting or other order lies lower.", "Moments this small change their size as they turn, which the model leaves out, so the temperatures may be wrong by a factor of two or more.", "The magnons are from linear spin-wave theory without anisotropy. Their stiffness is the geometric mean of three principal values that run from 220 to 570 meV Å². The higher magnons would be broadened by the electrons' spin flips. The model holds these small moments at a fixed size, so its magnons may be far off.", "The response is on a k-mesh of 500 points, with a smearing of 0.1 eV.", "A metal's distant couplings converge slowly. In our test on 142 metals of up to 16 atoms, by the force theorem, a k-mesh 1.5 times as fine, with the couplings faded out by 36 Å, changed the mean-field temperature by a median 1%. It changed those stiffnesses and magnon speeds that we would give as values by a median 3%, and one in ten by over 14%, and it reversed the order's stability against small turns in 9 of the metals.", "The remaining notes are on the crystal's structure and ground state.", "The crystal lies 7 meV per atom above another structure of this formula, one from our own calculations in space group Pnma.", "The Rh ions lie on a symmetry axis and, by a rough count from the net moment, may have their d level partly filled, and no run started from a Jahn–Teller distortion that alternates from ion to ion. So r²SCAN could have missed a gap that needs such a distortion, or an order of the orbitals or charges.", "The ground state leaves out spin–orbit coupling, which is strong on Rh, and can change or remove the moments, and with them the order and any gap."]}, "run_times": {"this_property": ["r²SCAN single point (15 atoms, 108 k-points, spin-polarised, light settings): 24 s on 4 vCPUs (Intel Xeon).", "r²SCAN single point with exchange couplings (15 atoms, 500 k-points, spin-polarised): 6.8 min on 8 vCPUs (Intel Xeon).", "UppASD, classical Heisenberg Monte Carlo temperature scan with the model's ground state and spin waves (3 spins and 1,227 couplings per cell, supercells of some thousands of spins): 3.7 min on 2 vCPUs (AMD EPYC).", "Together these used 63 vCPU-minutes."]}}